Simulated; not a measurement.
{"formula": "Ag3VSeS3", "space_group": "R3m", "property": "electronic permittivity and Born charges", "method": {"name": "HSE06 perturbation theory, with the ions held, on the structure from r²SCAN+rVV10", "program": "dft", "known_error": "In our tests of HSE06 on 19 crystals without moments, the electronic permittivity was typically 2% from the measured one, and at worst 35% too low."}, "notes": ["The indices and the reflectance, at normal incidence, hold well below the gap and above the vibrations, and the polarisability is by Clausius and Mossotti's relation. A single permittivity is a mean over directions, and the single index and the reflectance follow from the mean electronic permittivity. The principal indices are listed lowest first, and the birefringence is their spread.", "Tensors have x along a and y in the plane of a and b, and a Born tensor is that of the atom at its site's listed position, with a row for each direction of the field.", "The structure's stability wasn't tested in HSE06.", "The remaining notes are on the crystal's structure and ground state.", "r²SCAN+rVV10 puts Cu's and Ag's filled d levels too high, so such a compound's gap is typically 0.6 to 1.1 eV too narrow, and can close."], "caution": "Some of these results are doubtful; see the notes after them.", "values": {"electronic_permittivity": 5.04, "refractive_index": 2.24, "principal_refractive_indices": [2.221, 2.257, 2.257], "birefringence": 0.036, "reflectance_below_the_gap": 0.147, "electronic_polarisability_Å3_per_formula_unit": 28.9, "electronic_permittivity_tensor": [[5.09, 0, 0], [0, 5.09, 0], [0, 0, 4.93]], "born_charges_e": [{"site": "Ag", "mean": 0.3, "tensor": [[0.32, 0.01, 0.11], [0.01, 0.33, -0.07], [0.07, -0.04, 0.26]]}, {"site": "V", "mean": 2.08, "tensor": [[2.18, 0, 0], [0, 2.18, 0], [0, 0, 1.89]]}, {"site": "Se", "mean": -0.66, "tensor": [[-0.16, 0, 0], [0, -0.16, 0], [0, 0, -1.66]]}, {"site": "S", "mean": -0.78, "tensor": [[-1.41, 0.71, -0.57], [0.71, -0.59, 0.33], [-0.53, 0.3, -0.33]]}]}, "structure": {"cell": {"a": 8.577, "c": 9.94}, "sites": [["Ag", "9b", 0.1675, 0.8325, 0], ["V", "3a", 0, 0, 0.1646], ["Se", "3a", 0, 0, 0.4075], ["S", "9b", 0.1921, 0.8079, 0.7553]], "relaxed_in": "r²SCAN+rVV10", "starting_structure": "a calculated one from the Open Quantum Materials Database"}, "ground_state": {"method": "r²SCAN+rVV10", "program": "dft", "energy_above_hull_meV_per_atom": 81, "magnetic_order": "none"}, "notes_on_the_results": {"notes": ["Where the gap without exact exchange is narrow or closed, as it is here, HSE06's electronic permittivity can be far off."]}, "run_times": {"this_property": ["HSE06 single point (8 atoms, 54 k-points): 33 s on 16 vCPUs (Intel Xeon).", "HSE06 DFPT permittivity and Born charges with their ground state (8 atoms, 54 k-points, further k-points of its own for the field's response): 62 s on 32 vCPUs (Intel Xeon).", "Together these used 42 vCPU-minutes."]}}